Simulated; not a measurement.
{"material": "amorphous Si₈₅Y₁₅ oxide", "nominal_atomic_percent": {"O": 65.81, "Si": 29.06, "Y": 5.13}, "how_its_cells_were_made": "The learned potential PET-MAD-S 1.6 cooled 6 melts of about 100 atoms (starting temperature 4100 to 4500 K) at 91 to 99 K/ps, with its pressure corrected to DFT's, to 45% of their starting temperature, and then to 300 K in a few ps. VASP, in r²SCAN+rVV10 without spin, then relaxed each glass's atoms and volume at 0 K. Springs kept the hot anions from pairing. So fast a quench leaves more disorder than a real glass has, and the composition may really crystallise or unmix.", "cell": "Number 3 of 6. One cell's values scatter about the glass's.", "atoms_in_the_cell": {"O": 67, "Si": 29, "Y": 6}, "structure": {"method": "A learned potential's quench, last relaxed in r²SCAN+rVV10 by our DFT code.", "cubic_cell_side_angstrom": 11.217, "positions_angstrom": {"O": [[4.39, 0.28, 11.17], [0.39, 4.21, 10.97], [4.99, 10.03, 4.73], [2.04, 0.84, 7.5], [9.97, 5.15, 7.68], [7.67, 5.95, 6.79], [7.34, 10.77, 5.34], [0.72, 10.07, 3.14], [2.24, 2.54, 0.64], [8.16, 3.27, 7.56], [2.38, 6.87, 10.33], [5.06, 0.9, 6.23], [10.88, 1.92, 2.03], [5.95, 6.8, 10.4], [7.31, 8.68, 9.14], [0.47, 5.61, 5.86], [4.64, 10.2, 2.22], [9.41, 9.87, 3.83], [3.05, 7.31, 7.78], [0.93, 9.84, 7.0], [3.31, 8.96, 0.43], [4.68, 8.79, 9.23], [5.58, 3.39, 5.58], [5.27, 5.32, 2.74], [10.18, 6.35, 0.05], [9.49, 5.93, 4.21], [1.35, 5.36, 8.39], [2.35, 0.87, 2.73], [0.74, 3.21, 7.17], [2.37, 10.89, 5.1], [2.08, 2.7, 9.37], [8.78, 1.36, 0.68], [7.75, 0.63, 7.95], [0.83, 8.72, 0.04], [5.9, 9.28, 0.18], [7.9, 4.26, 2.87], [4.66, 7.79, 3.33], [10.13, 3.37, 4.14], [0.39, 1.19, 4.42], [3.55, 9.83, 7.17], [11.16, 1.72, 10.66], [6.61, 2.93, 1.07], [7.62, 5.2, 9.25], [10.34, 8.06, 2.14], [6.04, 1.12, 3.73], [5.57, 6.1, 5.18], [6.91, 9.2, 3.2], [0.58, 7.79, 8.57], [5.4, 5.62, 7.94], [10.7, 10.79, 0.78], [1.89, 6.99, 1.76], [3.08, 5.86, 4.24], [7.42, 2.33, 9.95], [8.05, 8.37, 5.52], [8.91, 3.99, 0.21], [1.49, 3.29, 3.16], [9.79, 8.87, 7.39], [5.55, 7.98, 6.93], [9.41, 8.78, 11.05], [10.94, 10.18, 9.39], [0.05, 7.99, 4.53], [8.01, 6.99, 1.34], [5.35, 4.4, 10.45], [10.49, 4.83, 2.12], [5.73, 2.46, 8.14], [4.11, 2.81, 2.2], [3.42, 2.95, 7.07]], "Si": [[2.57, 2.4, 2.26], [4.18, 8.47, 7.74], [9.37, 4.62, 3.37], [10.37, 1.12, 0.74], [2.26, 10.67, 6.69], [1.46, 0.08, 3.85], [10.31, 4.83, 0.5], [10.79, 9.61, 10.91], [8.36, 4.84, 7.84], [6.05, 6.42, 6.65], [7.31, 2.08, 8.35], [0.06, 2.47, 3.49], [0.37, 4.81, 7.22], [7.94, 9.51, 4.4], [4.94, 2.47, 6.7], [11.18, 9.21, 8.11], [2.13, 7.85, 0.43], [2.06, 2.43, 7.74], [10.73, 9.01, 3.4], [9.42, 7.56, 0.88], [1.87, 6.84, 8.81], [4.5, 10.04, 0.62], [4.57, 6.26, 3.87], [5.82, 0.19, 4.98], [5.99, 5.46, 9.44], [1.14, 2.81, 10.68], [6.05, 8.43, 10.05], [5.28, 9.26, 3.34], [7.95, 2.64, 0.2]], "Y": [[1.11, 6.15, 3.61], [6.68, 5.42, 1.14], [4.68, 2.38, 11.21], [9.82, 7.05, 5.97], [7.81, 9.77, 7.43], [5.98, 3.2, 3.48]]}}, "density": {"method": "The volume that VASP's r²SCAN+rVV10 gave after the learned potential's quench.", "known_error": "It was 4% from the measured density (root mean square) in 45 oxide glasses and dense films.", "g_per_cm3": 2.85}, "thermal_conductivity": {"method": "Calculated by the harmonic theory of Allen and Feldman, in r²SCAN+rVV10 without spin, by our plane-wave PAW DFT code. That relaxed the cell's atoms again at its volume, to 0.003 eV/Å, and found its force constants by perturbation theory, at 500 eV and Γ. They were interpolated to 4×4×4 wavevectors, with the long-ranged forces of the Born charges. A mode's diffusivity sums its couplings to the others by the heat flux, and we gave that sum's delta function a Gaussian's standard deviation of 1.4 meV, which is four spacings of the lower half of the modes. The modes have Bose–Einstein statistics, and the structure is frozen at every temperature. Anharmonicity, the long free paths of sound waves, any electrons' heat and a film's interfaces are left out.", "known_error": "It usually reads low, and it failed its check on films. For about 55 bulk oxide glasses at room temperature, it gave a median 0.8 of the measured value, and 0.65 to 1.1 for eight in ten. About a quarter of those were measured as diffusivities, which we multiplied by our own heat capacities. For 19 oxide and nitride films the median was 0.8 too, but that range was 0.5 to 1.6, and it predicted the changes between one laboratory's films no better than assuming none. In–Zn and In–Ga–Zn oxides read 0.45 to 0.75, and no oxide of Hf or Zr could be checked. Other temperatures are nearly unchecked, and the cold values can be much lower still, as Si₃N₄'s was at 100 K.", "at_300_k_w_per_m_k": 0.789, "along_x_y_and_z_at_300_k_w_per_m_k": [0.748, 0.852, 0.768], "by_temperature_w_per_m_k": {"100 K": 0.418, "150 K": 0.563, "200 K": 0.662, "250 K": 0.734, "300 K": 0.789, "400 K": 0.868, "500 K": 0.919, "600 K": 0.953}}, "dielectric_response": {"method": "Perturbation theory in r²SCAN+rVV10 by our DFT code, on a shifted 2×2×2 mesh, with the ions' part from the harmonic modes at Γ. One soft mode can dominate that part in a cell.", "known_error": "These weren't themselves checked against measurements. In 356 oxide cells both constants were a median 2% above those of a method in VASP, whose static constant erred by about 25% against measured oxides. That one was 1.6 to 1.8 times too high for five of nine films with much La or Zr, and only 0.4 to 0.6 of the four highest measured constants, those of Nb₂O₅, SrTa₂O₆, LaLuO₃ and a bismuth borate.", "electronic_dielectric_constant": 2.49, "static_dielectric_constant": 5.89, "mean_born_charges_e": {"O": -1.74, "Si": 3.27, "Y": 3.59}}, "run_times": ["r²SCAN+rVV10 relaxation, perturbation theory with a field and Allen–Feldman sums in our DFT code (102 atoms): 433 s on 16 vCPUs (AMD EPYC)."]}